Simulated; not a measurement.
{"formula": "GeAsP", "space_group": "P2_1", "property": "spontaneous polarisation and its reversal", "method": {"name": "r²SCAN+rVV10, with a search for a non-polar structure from which the Berry phase could be followed, at 0 K", "program": "The DFT code, with our own scripts for that search", "known_error": "In our tests on eight crystals a second program repeated the reference's energy within about 4 meV per atom, but those references all had sound paths to their crystals, and lay less than 200 meV per atom above them."}, "notes": ["The reference was relaxed with its symmetry held, and is given with its own axes, origin and order of sites.", "The search went on to far references, which take a large shear, or a shift of over 1.2 Å for some atom or 0.56 Å as a root mean square.", "Of six far references that were found, DFT was given only the two that a learned potential, PET-OMat, chose after relaxing each itself. No value here is the potential's.", "References were sought only in the crystal's primitive cell. An antipolar order that needs a larger cell wasn't tried, and could lie far lower, even below the crystal."], "caution": "Some of these results are doubtful; see the notes after them.", "values": {"spontaneous_polarisation_μC_per_cm2": null, "switching_barrier_upper_bound_meV_per_atom": null, "polar_well_depth_upper_bound_meV_per_atom": null, "ideal_switching_field_upper_bound_MV_per_cm": null, "reference_energy_above_the_crystal_meV_per_atom": 355, "reference_structure": {"space_group": "P222_1", "cell": {"a": 4.085, "b": 4.78, "c": 6.277}, "sites": [["Ge", "2c", 0, 0.2686, 0.25], ["As", "2a", 0.6121, 0, 0], ["P", "2b", 0.3602, 0.5, 0]]}}, "structure": {"cell": {"a": 5.103, "b": 5.104, "c": 5.177, "beta": 89.97}, "sites": [["Ge", "2a", 0.2452, 0, 0.0001], ["As", "2a", 0.4068, 0.6559, 0.2918], ["P", "2a", 0.0837, 0.3329, 0.2686]], "relaxed_in": "r²SCAN+rVV10", "starting_structure": "a calculated one from the Alexandria database"}, "ground_state": {"method": "r²SCAN+rVV10", "program": "dft", "energy_above_hull_meV_per_atom": 23, "magnetic_order": "none"}, "notes_on_the_results": {"notes": ["No polarisation or barrier is given. The reference is a non-polar structure halfway to the reversed crystal, but it has no gap, or one under 0.15 eV, in r²SCAN+rVV10 (whose gaps are usually too narrow). Each atom is taken straight to a nearby place of its kind in the reversed copy, so routes on which a group turns far, and most on which layers slide, aren't tried.", "The reference lies so high that it says little of how firmly the crystal is polar, and no depth is given for the polar well.", "A far one, in space group C222_1, lies 438 meV per atom above the crystal. It gives no polarisation, since it has no gap, or one under 0.15 eV, in r²SCAN+rVV10 (whose gaps are usually too narrow).", "The remaining notes are on the crystal's structure and ground state.", "At its size, the gap in r²SCAN+rVV10 is typically 20 to 40% too narrow, by our tests, and can be under half the real one."]}, "run_times": {"this_property": ["r²SCAN+rVV10 relaxation, 3 runs (6 atoms): from 23 s (64 k-points, 11 steps) to 42 s (90 k-points, 23 steps) on 4 vCPUs (AMD EPYC), summing to 1.7 min.", "r²SCAN+rVV10 relaxation, 7 runs (6 atoms): from 9 s (320 k-points, 6 steps) to 24 s (320 k-points, 12 steps) on 16 vCPUs (AMD EPYC), summing to 1.9 min.", "r²SCAN+rVV10 single point, 2 runs (6 atoms): 20 s (720 k-points) and 22 s (756 k-points) on 4 vCPUs (AMD EPYC).", "The learned potential PET-OMat, screening of polarisation-switching paths (6 atoms, 6 paths): 33 s on 4 vCPUs (AMD EPYC).", "Together these used 42 vCPU-minutes."]}}